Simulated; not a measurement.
{"formula": "TlCdBr2F", "space_group": "P2_1/m", "property": "electric field gradients and quadrupole couplings", "method": {"name": "r²SCAN+rVV10", "program": "dft", "known_error": "In our tests on 74 crystals, 83 quadrupole couplings of various elements lay typically 10% from the measured ones, and within 25% four times in five, though small ones can be far off."}, "notes": ["The gradients are for atoms at rest. Vzz is the tensor's principal value of largest size. A coupling is the size of eQVzz/h, for the isotope's tabulated quadrupole moment Q (Stone, IAEA, INDC(NDS)-0833, 2021). A site's number counts its element's sites in the structure's order.", "Spin–orbit coupling is left out, which can move the gradients at and beside Tl. In our tests it moved some heavy elements' by next to nothing, and Bi's in Bi₂Se₃ by over half.", "We haven't compared a gradient at Tl with measurement, so the known error doesn't cover it.", "The remaining notes are on the crystal's structure and ground state.", "Without spin–orbit coupling, the gap in r²SCAN+rVV10 of a halide of Tl or Pb is typically about 10% too narrow.", "With spin–orbit coupling a gap in r²SCAN+rVV10 is usually too narrow, so it needn't be nearer the real one than the gap without."], "values": {"sites": {"Tl": {"Vzz_1e21_V_per_m2": 5.9, "asymmetry": 0.48}, "Cd": {"Vzz_1e21_V_per_m2": 2.3, "asymmetry": 0.36}, "Br1": {"Vzz_1e21_V_per_m2": -3.83, "asymmetry": 0.57, "Vzz_axis": "at 48° to its shortest bond (to Cd)", "isotope": "79Br", "quadrupole_coupling_size_MHz": 28.6, "highest_NQR_line_MHz": 15.0}, "Br2": {"Vzz_1e21_V_per_m2": -13.7, "asymmetry": 0.61, "Vzz_axis": "at 84° to its shortest bond (to Cd)", "isotope": "79Br", "quadrupole_coupling_size_MHz": 102, "highest_NQR_line_MHz": 54.1}, "F": {"Vzz_1e21_V_per_m2": 4.07, "asymmetry": 0.06}}}, "structure": {"cell": {"a": 7.942, "b": 4.042, "c": 9.785, "beta": 121.53}, "sites": [["Tl", "2e", 0.2697, 0.25, 0.1497], ["Cd", "2e", 0.0429, 0.25, 0.6903], ["Br", "2e", 0.2231, 0.25, 0.5034], ["Br", "2e", 0.712, 0.25, 0.1298], ["F", "2e", 0.9395, 0.25, 0.8597]], "relaxed_in": "r²SCAN+rVV10", "starting_structure": "a calculated one from the Alexandria database"}, "ground_state": {"method": "r²SCAN+rVV10", "program": "dft", "energy_above_hull_meV_per_atom": 50, "magnetic_order": "none"}, "notes_on_the_results": {"notes": ["By Löwdin's projections, Br1's p orbital along the axis of Vzz holds 1.87 electrons, and the two across it 1.85 each on average; Br2's p orbital along the axis of Vzz holds 1.88 electrons, and the two across it 1.83 each on average. These counts move charge from anions to cations, so they compare only between sites with like neighbours, and to about 0.03 electron. In our tests an imbalance of under 0.2 electron followed the gradient poorly."]}, "run_times": {"this_property": ["r²SCAN+rVV10 single point with electric field gradients (10 atoms, 144 k-points): 10 s on 16 vCPUs (Intel Xeon).", "r²SCAN+rVV10 single point (10 atoms, 144 k-points): 8 s on 16 vCPUs (Intel Xeon).", "Together these used 4.8 vCPU-minutes."]}}